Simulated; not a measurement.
{"formula": "AcTaS4", "space_group": "I4_1/amd", "property": "effective masses", "method": {"name": "r²SCAN+rVV10 without spin–orbit coupling or phonons, as the bare bands' conductivity masses, averaged over each edge's carriers at 300 K", "program": "The DFT code and BoltzTraP2 26.3.1", "known_error": "In our tests against HSE06 with spin–orbit coupling, r²SCAN's mean masses were 8% off for the electrons of 12 semiconductors and 13% off for the holes of nine, which were mostly too light."}, "notes": ["A carrier's mass is the harmonic mean over directions.", "The distance to the next band is the least at one k-point, among the states within 0.1 eV of the edge.", "Coordinates of k are in the reciprocal axes of the conventional cell.", "The remaining notes are on the crystal's structure and ground state.", "The gap in r²SCAN+rVV10 is typically 20 to 30% too narrow, by our tests."], "structure": {"origin_choice": 2, "cell": {"a": 9.494, "c": 7.923}, "sites": [["Ac", "4a", 0, 0.75, 0.125], ["Ta", "4b", 0, 0.25, 0.375], ["S", "16h", 0, 0.0641, 0.1969]], "relaxed_in": "r²SCAN+rVV10", "starting_structure": "a calculated one from the Alexandria database"}, "values": {"electron_mass_mₑ": 0.71, "electron_masses_by_direction_mₑ": {"in the ab plane": 0.96, "along c": 0.46}, "electron_density_of_states_mass_mₑ": 0.73, "effective_density_of_conduction_states_at_300_K_per_cm3": 1.6e+19, "conduction_bottom_at": "Γ", "distance_to_the_next_conduction_band_eV": 0.56, "hole_mass_mₑ": 1.8, "hole_density_of_states_mass_mₑ": 2.8, "effective_density_of_valence_states_at_300_K_per_cm3": 1.2e+20, "valence_top_at": "near k = (0, 0, 0.33)", "distance_to_the_next_valence_band_eV": 0.15}, "ground_state": {"method": "r²SCAN+rVV10", "program": "dft", "energy_above_hull_meV_per_atom": 44, "magnetic_order": "none"}, "run_times": {"this_property": ["r²SCAN+rVV10 single point with band energies, 2 runs (12 atoms, 3×3×3 k-mesh): 32 s (bands at 23 k-points) and 36 s (bands at 16 k-points) on 4 vCPUs (Intel Xeon).", "r²SCAN+rVV10 single point with band energies, 4 runs (12 atoms, 3×3×3 k-mesh): from 20 s to 43 s (both of those: bands at 320 k-points) on 16 vCPUs, summing to 2.2 min.", "BoltzTraP2, band interpolation and Boltzmann transport (12 atoms, 5 bands, 381 irreducible k-points): 10 s on 4 vCPUs (AMD EPYC).", "Together these used 40 vCPU-minutes."]}}